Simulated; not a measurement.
{"formula": "NbSe3", "space_group": "P2_1/m", "property": "the elastic constants, and the bulk, shear and Young's moduli", "method": {"name": "small strains, starting from the crystal as relaxed in BEEF-vdW", "program": "VASP 6.6.1", "run_in": "BEEF-vdW", "as_run": ["VASP strained the relaxed crystal, in BEEF-vdW."], "by_quantity": ["bulk modulus: BEEF-vdW, Hill's mean"], "in_general": "The cell is strained slightly along each independent direction, its atoms are relaxed, and the elastic constants are read from the stresses, in the ground state's own method and magnetic order. The moduli are Hill's means for a dense polycrystal at 0 K. They say how a perfect crystal gives at first, and nothing of when it yields or breaks. Our DFT code, VASP or ABINIT gives the forces and stresses, and our own scripts fit the constants to them. Outside our DFT code they also relax the atoms, and they correct VASP's stress for its cutoff."}, "notes": ["VASP strained the relaxed crystal, in BEEF-vdW."], "caution": "Some of these results are doubtful; see the notes after them.", "structure": {"cell": {"a": 10.519, "b": 3.52, "c": 16.044, "beta": 109.4}, "sites": [["Nb", "2e", 0.0317, 0.25, 0.3839], ["Nb", "2e", 0.3398, 0.25, 0.0386], ["Nb", "2e", 0.3827, 0.25, 0.7087], ["Se", "2e", 0.1211, 0.25, 0.5674], ["Se", "2e", 0.4164, 0.25, 0.2212], ["Se", "2e", 0.46, 0.25, 0.9071], ["Se", "2e", 0.5896, 0.25, 0.4074], ["Se", "2e", 0.7644, 0.25, 0.5837], ["Se", "2e", 0.7801, 0.25, 0.2521], ["Se", "2e", 0.8218, 0.25, 0.0741], ["Se", "2e", 0.827, 0.25, 0.9256], ["Se", "2e", 0.9379, 0.25, 0.7331]], "relaxed_in": "BEEF-vdW", "starting_structure": "a measured one from the Crystallography Open Database"}, "values": {"bulk_modulus_in_GPa": 24, "shear_modulus_in_GPa": 16, "Young's_modulus_in_GPa": 39}, "notes_on_the_results": {"notes": ["Elastic constants in GPa (atoms relaxed under strains of about 2%, x along a and y in the plane of a and b): C₁₁ = 20.3, C₁₂ = 6.6, C₁₃ = 11.9, C₂₂ = 131, C₂₃ = 14.2, C₃₃ = 61.7, C₄₄ = 26.6, C₅₅ = 14.2, C₆₆ = 8.6, C₁₅ = 1.9, C₂₅ = 4.1, C₃₅ = 15.0, C₄₆ = 9.7.", "A polycrystal, by Hill's mean: bulk modulus 23.9 GPa, shear modulus 16.0 GPa, Young's modulus 39.2 GPa, Poisson's ratio 0.23. The crystal is so anisotropic that the mean is only a rough guide, since Reuss's and Voigt's bounds put the bulk modulus between 16.9 and 30.9 GPa and the shear modulus between 10.1 and 21.9 GPa.", "A strain moves atoms by up to 0.15 Å, so a constant may depend on the strain's size."]}, "run_times": {"this_calculation": ["The learned potential PET-OMat, finite-difference Hessian to precondition DFT's relaxation, 9 runs (24 atoms): 12 to 15 s each on 4 vCPUs (AMD EPYC), summing to 2.1 min.", "VASP, BEEF-vdW relaxation in a fixed cell for the elastic constants, 9 runs (24 atoms, 384 k-points): from 38 min (4 steps) to 1.8 h (6 steps) on 32 vCPUs, summing to 12 h.", "VASP, BEEF-vdW single point for the elastic constants (24 atoms, 384 k-points): 30 min on 32 vCPUs (AMD EPYC).", "Together these used 402 vCPU-hours."]}}